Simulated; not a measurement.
{"formula": "Ti5B2Te", "space_group": "I4/mcm", "property": "magnetic ordering temperature, exchange couplings and magnons", "method": {"name": "r²SCAN linear response, with a classical Monte Carlo", "program": "The DFT code and UppASD 6.0.2"}, "notes": ["The spins are turned slightly, with all the electrons free to relax, and the energy is mapped on E = −Σ J e·e over pairs of unit vectors, so a positive J favours parallel spins.", "The response is on a k-mesh of 432 points, with 172 empty bands and a smearing of 0.1 eV.", "The model leaves out anisotropy, which can hold a collinear order against a small gain.", "The Curie–Weiss temperature is much rougher than an ordering temperature, and can have the wrong sign where couplings compete.", "A coupling's neighbours are the number of such pairs that an atom of its first site has, on average.", "An element's sites are numbered as they come in the structure.", "The values leave out spin–orbit coupling."], "caution": "Some of these results are doubtful; see the notes after them.", "structure": {"cell": {"a": 6.195, "c": 11.994}, "sites": [["Ti", "4c", 0, 0, 0], ["Ti", "16l", 0.1712, 0.6712, 0.1247], ["B", "8h", 0.388, 0.888, 0], ["Te", "4a", 0, 0, 0.25]], "relaxed_in": "r²SCAN", "starting_structure": "a calculated one from the Alexandria database"}, "values": {"curie_temperature_K": null, "mean_field_temperature_K": null, "curie_weiss_temperature_K": 30, "model_keeps_the_order": false, "magnon_bandwidth_meV": null, "mean_spins_with_what_they_induce_μB": {"Ti1": 0.77}, "chief_couplings": [{"pair": "Ti1–Ti1", "distance_Å": 4.38, "neighbours": 4, "J_meV": 2.02}, {"pair": "Ti1–Ti1", "distance_Å": 6.0, "neighbours": 2, "J_meV": 0.15}, {"pair": "Ti1–Ti1", "distance_Å": 6.2, "neighbours": 4, "J_meV": -0.1}, {"pair": "Ti1–Ti1", "distance_Å": 7.43, "neighbours": 8, "J_meV": 0.29}, {"pair": "Ti1–Ti1", "distance_Å": 8.62, "neighbours": 8, "J_meV": -0.38}]}, "ground_state": {"method": "r²SCAN", "program": "dft", "energy_above_hull_meV_per_atom": 47, "magnetic_order": "ferromagnetic", "kind_of_order_is_decided_in_this_method": false}, "notes_on_the_results": {"notes": ["No d or f shell in it has a moment of over 0.25 μB, so the model takes the atoms with the largest moments for its spins. Such moments needn't act as rigid spins, so its temperatures may be far off.", "In this calculation it is a metal.", "All of one atom's couplings add up to: Ti1 +7.63 meV. The model fades them out between 7 and 14 Å, and each sum is of the faded ones, though the chief couplings are given whole.", "Cooled in UppASD, the model ends in another collinear order, 0.17 meV per spin below this order. That gain is 4.2% of the cooled state's energy. In that state the Ti1–Ti1 pairs at 7.43 Å that are parallel in this order have a mean cosine of −1.00, and the Ti1–Ti1 pairs at 8.62 Å that are parallel in this order have a mean cosine of −1.00.", "In a classical Monte Carlo (UppASD) the cooled state orders at 17 K, against 31 K in mean field. Since that state isn't the collinear order that was calculated, neither of its temperatures is given as a value. Couplings from small turns may not hold so far from the calculated order, so they suggest only that turning some spins would lower it. Moments this small change their size as they turn, which the model leaves out, so the temperatures may be wrong by a factor of two or more.", "The remaining notes are on the crystal's structure and ground state.", "The magnetic order is undecided, since the lowest states are too close to rank with confidence. DFT often gives a metal weak moments that the real one lacks, so this one's may not be real."]}, "run_times": {"this_property": ["r²SCAN single point (16 atoms, 75 k-points, spin-polarised, light settings): 13 s on 4 vCPUs (AMD EPYC).", "r²SCAN single point with exchange couplings (16 atoms, 432 k-points, spin-polarised): 22 min on 16 vCPUs (AMD EPYC).", "UppASD, classical Heisenberg Monte Carlo temperature scan with the model's ground state (2 spins and 104 couplings per cell, supercells of some thousands of spins): 37 s on 16 vCPUs (AMD EPYC).", "Together these used 6.0 vCPU-hours."]}}